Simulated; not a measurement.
{"formula": "TiSb2", "space_group": "I4/mcm", "property": "vacancy", "of": {"defect": "Sb vacancy", "charge": 0}, "method": {"name": "r²SCAN supercell, relaxed in a fixed cell", "program": "dft", "known_error": "In 25 pure metals the vacancy's energy was 0.3 eV from the measured one on average and up to 1.1 eV off; no alloy or metallic compound was checked, and of magnetic compounds only two oxides, whose O vacancies were 0.3 and 0.9 eV too high."}, "notes": ["It is in a supercell of 48 atoms that repeats every 11.1 Å.", "In the compound the chemical potential of Sb is at most its element's, and wherever it is lower, the vacancy costs less by as much.", "The values leave out spin–orbit coupling."], "caution": "The crystal's structure or ground state is in some doubt; see the notes after the results.", "structure": {"cell": {"a": 6.695, "c": 5.804}, "sites": [["Ti", "4a", 0, 0, 0.25], ["Sb", "8h", 0.1518, 0.6518, 0]], "relaxed_in": "r²SCAN", "starting_structure": "a measured one from the Crystallography Open Database"}, "values": {"formation_energy_with_its_atom_put_in_its_element_eV": 2.18, "the_same_with_no_atom_moved_eV": 2.38, "element_as": "rhombohedral Sb (space group R-3m)", "change_of_net_moment_muB": 0.0}, "ground_state": {"method": "r²SCAN", "program": "dft", "energy_above_hull_meV_per_atom": 0, "magnetic_order": "none"}, "notes_on_the_results": {"notes": ["Relaxing moves the nearest atoms: 3 Sb by 0.09 Å inwards on average; 4 Ti by 0.07 Å outwards.", "A learned potential (PET-OMat) gave DFT its first guess, and found no other low minimum by pushing the atoms around this vacancy.", "The remaining notes are on the crystal's structure and ground state.", "Learned potentials relaxed some other structures of this formula and put them higher, and DFT didn't calculate them, so one may still be lower."]}, "run_times": {"this_property": ["The learned potential PET-OMat, relaxations of a supercell with a vacancy (47 atoms, 1 defect position): 26 s on 16 vCPUs (AMD EPYC).", "r²SCAN relaxation in a fixed cell, 2 runs (3×3×3 k-mesh, 4 steps): 60 s (48 atoms) and 1.8 min (47 atoms) on 16 vCPUs (Intel Xeon).", "r²SCAN single point, 4 runs (47 atoms): from 46 s (3×3×3 k-mesh) to 2.5 min (3×3×3 k-mesh, spin-polarised) on 16 vCPUs (Intel Xeon), summing to 7.5 min.", "r²SCAN single point, 2 runs (6 atoms): 3 s (6×6×6 k-mesh) and 17 s (1,152 k-points) on 4 vCPUs (AMD EPYC).", "Together these used 2.9 vCPU-hours.", "Its runs, timed or not, include those on the perfect crystal, but not any shared ones behind its element's energy."]}}